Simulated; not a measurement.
{"formula": "Fe2Co5Si", "space_group": "Pbam", "property": "relaxed structure and formation energy", "method": {"name": "r²SCAN", "program": "dft", "known_error": "On magnetic metals in our tests, it missed measured formation enthalpies by 0.08 eV per atom and volumes by 2% on average. Its competing phases and elements may have used any of our builds. Put on one zero, their energies agreed within 0.13 meV per atom in nine of ten, but about one magnetic run in fifty ended in another state."}, "notes": ["A learned potential took the relaxation's first steps, and DFT finished it. No distortion of lower symmetry was looked for, except any that an order of spins or orbitals brings, so the crystal may be unstable against one.", "The hull is built from a list of measured and predicted phases of these elements, in the same method. Most of those were relaxed by a learned potential and then loosely by DFT, which in a few left the potential's cell as it was.", "In our tests the cohesive energies of 22 transition metals missed by 0.4 eV per atom on average, and a compound carries its elements' errors in proportion.", "The states at the Fermi level are averaged over about 0.1 eV.", "A label such as Co1 counts that element's sites, in the structure's order.", "The formation energy is relative to ferromagnetic bcc Fe, ferromagnetic fcc Co (lower in r²SCAN than its usual form) and diamond Si.", "Our list of phases has no other structure of this formula, so none was compared.", "r²SCAN puts the magnetic metals Cr, Fe and Co too low in energy beside many of their compounds, so one that has been made can seem unstable, most of all where that element is among its competing phases. In our tests, the formation energies of CoSb, Co₂P, Zr₂Co, HfCo₂, FeGe, FeSi and Cr₃Si lay about 0.1 to 0.2 eV per atom above measured ones, but those of Pt's alloys with Cr or Fe (CrPt₃, FePt, FePt₃ and Fe₃Pt) lay about as far below.", "r²SCAN can give a metal moments that are too large, or that the real one lacks, and can choose the wrong order."], "values": {"formation_energy_eV_per_atom": -0.172, "energy_above_hull_meV_per_atom": 91, "cohesive_energy_eV_per_atom": 4.88, "band_gap_eV": 0.0, "states_at_fermi_level_per_eV_per_atom": 0.53, "unenhanced_sommerfeld_coefficient_mJ_per_K2_per_mol_of_atoms": 1.26, "density_g_per_cm3": 8.21, "volume_Å3_per_atom": 10.98, "magnetic_order": "ferromagnetic", "kind_of_order_is_decided_in_this_method": true, "net_moment_μB_per_formula_unit": 13.16, "dimensions_of_bonding": 3, "is_polar": false, "nearest_neighbours_Å": {"Co–Si": 2.36, "Fe–Co": 2.39}, "neighbours": {"Fe": "10 Co at 2.39 to 2.68 Å, 2 Si at 2.79 Å and 1 Fe at 2.93 Å", "Co1": "2 Si at 2.41 Å, 4 Fe at 2.42 Å and 6 Co (2 at 2.48 and 4 at 2.71 Å)", "Co2": "2 Si at 2.36 Å, 4 Fe (1 at 2.39, 2 at 2.42 and 1 at 2.44 Å) and 7 Co (2 at 2.53, 2 at 2.71 and 3 at 2.72 Å)", "Co3": "1 Si at 2.40 Å, 7 Co at 2.41 to 2.72 Å and 4 Fe (2 at 2.43 and 2 at 2.68 Å)", "Si": "8 Co (4 at 2.36, 2 at 2.40 and 2 at 2.41 Å) and 4 Fe at 2.79 Å"}, "shortest_distances_of_other_pairs_Å": {"Si–Si": 3.86}, "lowest_mixture_of_other_formulas": [{"formula": "Co2FeSi", "space_group": "Fm-3m", "share_of_atoms": 0.5, "formation_energy_eV_per_atom": -0.416, "structure_is_from": "the Materials Project"}, {"formula": "Fe3Co4", "space_group": "I4/mmm", "share_of_atoms": 0.292, "formation_energy_eV_per_atom": -0.189, "structure_is_from": "Alexandria"}, {"formula": "Co", "share_of_atoms": 0.208}], "energy_above_that_mixture_meV_per_atom": 91}, "structure": {"cell": {"a": 4.817, "b": 9.442, "c": 3.862}, "sites": [["Fe", "4g", 0.1679, 0.1293, 0], ["Co", "2b", 0, 0, 0.5], ["Co", "4g", 0.173, 0.3859, 0], ["Co", "4h", 0.1292, 0.7459, 0.5], ["Si", "2d", 0, 0.5, 0.5]], "relaxed_in": "r²SCAN", "before_relaxation": {"source": "a calculated one from the Alexandria database", "space_group": "Pbam", "cell": {"a": 4.88, "b": 9.534, "c": 3.789}, "sites": [["Fe", "4g", 0.1707, 0.1359, 0], ["Co", "2b", 0, 0, 0.5], ["Co", "4g", 0.1782, 0.3895, 0], ["Co", "4h", 0.0998, 0.7442, 0.5], ["Si", "2d", 0, 0.5, 0.5]]}}, "notes_on_the_results": {"notes": ["The relaxed crystal is itself among the listed phases, one from Alexandria."]}, "run_times": {"relaxation_and_ground_state": ["The learned potential PET-OMat, first guess at the structure, which DFT may not use (16 atoms): 10 s on 4 vCPUs (Intel Xeon).", "r²SCAN single point, 8 runs: from 13 s (16 atoms, 252 k-points, light settings) to 4.6 min (16 atoms, 504 k-points, spin-polarised) on 4 vCPUs, summing to 14 min.", "r²SCAN single point, 8 runs (spin-polarised, light settings): from 10 s (16 atoms, 288 k-points) to 85 s (32 atoms, 144 k-points) on 16 vCPUs, summing to 5.0 min.", "r²SCAN single point, 3 runs (32 atoms, 144 k-points, spin-polarised, light settings): 4 s each on one H100 GPU, summing to 11 s.", "r²SCAN relaxation, 2 runs (spin-polarised, 7 steps): 5 s (16 atoms, 216 k-points) and 8 s (32 atoms, 108 k-points) on one H100 GPU.", "r²SCAN relaxation (16 atoms, 210 k-points, spin-polarised, 9 steps): 2.1 min on 4 vCPUs (AMD EPYC 9R45).", "r²SCAN single point, with its SCF unconverged, 15 runs (spin-polarised, light settings): from 4.7 min (16 atoms, 252 k-points) to 38 min (32 atoms, 144 k-points) on 4 vCPUs, summing to 3.7 h.", "r²SCAN single point, with its SCF unconverged, 3 runs (32 atoms, 144 k-points, spin-polarised, light settings): 3.4 to 4.9 min each on 16 vCPUs, summing to 13 min.", "r²SCAN single point, 8 runs (spin-polarised, light settings): from 3.1 min (16 atoms, 252 k-points) to 13 min (32 atoms, 144 k-points) on 16 vCPUs, summing to 50 min.", "r²SCAN single point, 13 runs (spin-polarised, light settings): from 69 s to 3.4 min (both of those: 16 atoms, 252 k-points) on one H100 GPU, summing to 26 min.", "r²SCAN single point, 4 runs (spin-polarised, light settings): from 3.1 min to 6.3 min (both of those: 16 atoms, 252 k-points) on 32 vCPUs, summing to 17 min.", "r²SCAN single point, 2 runs (16 atoms, 252 k-points, spin-polarised, light settings): 72 s to 2.7 min each on 4 vCPUs.", "r²SCAN single point with band energies (16 atoms, 504 k-points, bands at 240 k-points, spin-polarised): 2.5 min on 4 vCPUs (Intel Xeon 6975P-C).", "Together these used 43 vCPU-hours and 26 min of an H100."]}}